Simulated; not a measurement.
{"formula": "CaPb2PuO6", "space_group": "P2_1/c", "property": "magnetic ground state among collinear orders", "method": {"name": "r²SCAN", "program": "dft", "known_error": "On compounds of Ce, Yb and the actinides in our tests, it told rightly whether a magnet has a net moment or is an antiferromagnet in 29 of 41, and gave moments to 30 of 43 that have no magnetic order."}, "notes": ["The moments are spins alone, and a site's is that within a sphere whose radius is about 0.4 of its atom's shortest bond.", "A label such as O1 counts that element's sites, in the structure's order.", "The values with spin–orbit coupling rest on a further run, with no atom moved and the spins started along c. All the others leave it out. A small change in an actinide's spin doesn't show that the coupling matters little.", "A partly filled 5f shell has several states in r²SCAN, and a calculation can end in one that is up to 0.1 eV per atom above the lowest, with another gap and another ranking of the magnetic orders.", "The moments on plutonium are the spins alone, without the orbital moment, which opposes the spin and is usually as large or larger. The real moments on plutonium, and their order, may be quite different, or they may vanish.", "r²SCAN puts the filled 5f levels of plutonium too high and the empty ones too low, so the real gap may be much wider than r²SCAN's, as it was by 1.5 to 2 eV in our tests of three dioxides."], "caution": "Some of these results are doubtful; see the notes after them.", "values": {"magnetic_order": "ferromagnetic", "kind_of_order_is_decided_in_this_method": false, "net_moment_μB_per_formula_unit": 2.0, "magnetisation_T": 0.15, "site_moments_μB": {"Pu": 1.92, "O1": -0.06, "O2": -0.11}, "with_spin_orbit": {"sizes_of_spin_moments_μB": {"Pu": 1.76}, "net_spin_moment_μB_per_formula_unit": 1.88}, "without_it_on_the_same_k_points": {"sizes_of_spin_moments_μB": {"Pu": 1.92}, "net_spin_moment_μB_per_formula_unit": 2.0}, "list_of_orders": [{"order": "spins opposed in all of the Pu–Pu pairs at 5.86 Å and 2/5 at 6.11 Å", "energy_meV_per_magnetic_atom": -0.3}, {"order": "spins opposed in none of the Pu–Pu pairs at 5.86 Å and 4/5 at 6.11 Å", "energy_meV_per_magnetic_atom": 0.0}, {"order": "spins opposed in none of the Pu–Pu pairs at 5.86 Å and 2/5 at 6.11 Å", "energy_meV_per_magnetic_atom": 0.0}, {"order": "parallel spins", "energy_meV_per_magnetic_atom": 0}]}, "structure": {"cell": {"a": 5.861, "b": 6.116, "c": 10.586, "beta": 123.78}, "sites": [["Ca", "2a", 0, 0, 0], ["Pb", "4e", 0.251, 0.0539, 0.7255], ["Pu", "2d", 0.5, 0, 0.5], ["O", "4e", 0.1715, 0.1675, 0.4852], ["O", "4e", 0.2906, 0.7364, 0.4604], ["O", "4e", 0.3449, 0.0464, 0.2573]], "relaxed_in": "r²SCAN", "starting_structure": "a calculated one from the Alexandria database"}, "ground_state": {"method": "r²SCAN", "program": "dft", "energy_above_hull_meV_per_atom": 58}, "notes_on_the_results": {"notes": ["By their coarse meshes of k-points, the list's energies can be several meV off.", "The lowest orders that were compared lie within 1 meV per magnetic atom of each other, so in this method the crystal would order only below about 10 K, if at all, unless other pairs of spins couple more strongly.", "The magnetic order is undecided, since the lowest states are too close to rank with confidence. One of them has opposed spins and no net moment, and the values are for another.", "No state is clearly lower than this one, of those found from nine collinear starts. The list's distances and energies, per Pu, are from rougher runs with fewer k-points, on the structure relaxed from parallel spins. With the full k-points, and relaxed only where that promised a gain, the best other state lies 0.3 meV per Pu lower. That is so slight that parallel spins are shown by convention. The gap depends on the order: in r²SCAN and on the same k-points, another state, with opposed spins and no net moment, has a gap that is 0.11 eV wider. In the rougher runs, an opposed order at −0.1 meV per Pu has a gap in r²SCAN that is 0.18 eV wider than parallel spins'. The list leaves out further states, from +0.3 up."]}}